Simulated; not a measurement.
{"formula": "Ag5InSn2", "space_group": "I4/mmm", "property": "Mössbauer parameters", "of": {"nucleus": "119Sn"}, "method": {"name": "r²SCAN", "program": "dft", "known_error": "In our tests its isomer shifts missed 27 measured ones by 0.12 mm/s on average, and its splittings were typically a quarter off, and too large for tin(II)."}, "notes": ["The parameters are for atoms at rest. Velocities are for the γ ray of 23.87 keV. The splitting has the sign of eQVzz, for the excited level's tabulated quadrupole moment Q of −132 mb (Stone, IAEA, INDC(NDS)-0833, 2021).", "The isomer shift is against CaSnO₃ or SnO₂, from the density at the nucleus by a straight line that is fitted to the measured shifts of 27 sites. How well it ranks similar crystals hasn't been tested.", "Spin–orbit coupling is left out, which can move the gradients at and beside In and Sn. In our tests it moved some heavy elements' by next to nothing, and Bi's in Bi₂Se₃ by over half.", "Where the asymmetry is near 1, the signs and Vzz's axis say little.", "The remaining notes are on the crystal's structure and ground state.", "r²SCAN puts grey tin, the reference for Sn, about 0.1 eV per atom too far below white tin, the metal (against the real difference in Mehl et al., arXiv:2010.07168). So a metal's formation energy can be about 0.1 eV too high for each Sn atom, as our fit to measured intermetallics also finds, with a wide scatter. That changes its energy above the hull only where elemental Sn is a competing phase."], "values": {"sites": {"Sn": {"isomer_shift_mm_per_s": 2.31, "quadrupole_splitting_mm_per_s": 0.14, "Vzz_1e21_V_per_m2": -1.54, "asymmetry": 0.94, "Vzz_axis": "at right angles to c (towards a neighbouring Ag)"}}}, "structure": {"cell": {"a": 6.091, "c": 8.57}, "sites": [["Ag", "2a", 0, 0, 0], ["Ag", "8f", 0.25, 0.25, 0.25], ["In", "2b", 0, 0, 0.5], ["Sn", "4c", 0, 0.5, 0]], "relaxed_in": "r²SCAN", "starting_structure": "a calculated one from the Alexandria database"}, "ground_state": {"method": "r²SCAN", "program": "dft", "energy_above_hull_meV_per_atom": 99, "magnetic_order": "none"}, "notes_on_the_results": {"notes": ["At Sn, a coarser mesh of k-points changes the quadrupole splitting by 0.03 mm/s.", "By Löwdin's projections, Sn's valence shell holds 1.60 s and 3.06 p electrons, of which the p orbital along the axis of Vzz holds 1.09 electrons, and the two across it 0.99 each on average. These counts move charge from anions to cations, so they compare only between sites with like neighbours, and to about 0.03 electron. In our tests an imbalance of under 0.2 electron followed the gradient poorly. In a few test crystals an s electron was worth about +3.6 mm/s of shift, and a p electron −0.4."]}, "run_times": {"this_property": ["r²SCAN single point with electric field gradients (8 atoms, 14×14×14 k-mesh): 17 s on 16 vCPUs (AMD EPYC).", "r²SCAN single point with electric field gradients (8 atoms, 1,152 k-points): 20 s on 4 vCPUs (AMD EPYC).", "r²SCAN single point (8 atoms, 8×8×8 k-mesh): 17 s on 4 vCPUs (AMD EPYC).", "Together these used 7.0 vCPU-minutes."]}}